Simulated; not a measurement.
{"formula": "SiCl4", "space_group": "P2_1/c", "property": "electric field gradients and quadrupole couplings", "method": {"name": "r²SCAN+rVV10", "program": "dft", "known_error": "In our tests on 74 crystals, 83 quadrupole couplings of various elements lay typically 10% from the measured ones, and within 25% four times in five, though small ones can be far off."}, "notes": ["The gradients are for atoms at rest. Vzz is the tensor's principal value of largest size. A coupling is the size of eQVzz/h, for the isotope's tabulated quadrupole moment Q (Stone, IAEA, INDC(NDS)-0833, 2021). A site's number counts its element's sites in the structure's order.", "The remaining notes are on the crystal's structure and ground state.", "In a crystal of molecules, the gap in r²SCAN+rVV10 was typically 35 to 45% narrower than by G₀W₀ in our tests."], "caution": "Some of these results are doubtful; see the notes after them.", "values": {"sites": {"Si": {"Vzz_1e21_V_per_m2": 0.062, "asymmetry": 0.92}, "Cl1": {"Vzz_1e21_V_per_m2": 20.8, "asymmetry": 0.02, "Vzz_axis": "towards a neighbouring Si", "isotope": "35Cl", "quadrupole_coupling_size_MHz": 41.1, "highest_NQR_line_MHz": 20.6}, "Cl2": {"Vzz_1e21_V_per_m2": 20.8, "asymmetry": 0.02, "Vzz_axis": "towards a neighbouring Si", "isotope": "35Cl", "quadrupole_coupling_size_MHz": 41.1, "highest_NQR_line_MHz": 20.5}, "Cl3": {"Vzz_1e21_V_per_m2": 20.8, "asymmetry": 0.0, "Vzz_axis": "towards a neighbouring Si", "isotope": "35Cl", "quadrupole_coupling_size_MHz": 41.0, "highest_NQR_line_MHz": 20.5}, "Cl4": {"Vzz_1e21_V_per_m2": 20.6, "asymmetry": 0.01, "Vzz_axis": "towards a neighbouring Si", "isotope": "35Cl", "quadrupole_coupling_size_MHz": 40.8, "highest_NQR_line_MHz": 20.4}}}, "structure": {"cell": {"a": 9.422, "b": 6.268, "c": 9.489, "beta": 102.29}, "sites": [["Si", "4e", 0.2485, 0.0746, 0.3615], ["Cl", "4e", 0.075, 0.0715, 0.1941], ["Cl", "4e", 0.1969, 0.5768, 0.0319], ["Cl", "4e", 0.3065, 0.1206, 0.9159], ["Cl", "4e", 0.4166, 0.5775, 0.8034]], "relaxed_in": "r²SCAN+rVV10", "starting_structure": "a calculated one from the Materials Project"}, "ground_state": {"method": "r²SCAN+rVV10", "program": "dft", "energy_above_hull_meV_per_atom": 0, "magnetic_order": "none"}, "notes_on_the_results": {"notes": ["By Löwdin's projections, Cl1's p orbital along the axis of Vzz holds 1.54 electrons, and the two across it 1.90 each on average; Cl2's p orbital along the axis of Vzz holds 1.54 electrons, and the two across it 1.90 each on average; Cl3's p orbital along the axis of Vzz holds 1.54 electrons, and the two across it 1.90 each on average. These counts move charge from anions to cations, so they compare only between sites with like neighbours, and to about 0.03 electron. In our tests such counts followed large changes of a gradient, but not always those of about 10%.", "Where the asymmetry is near 1, Vzz's sign and axis say little."]}, "run_times": {"this_property": ["r²SCAN+rVV10 single point with electric field gradients (20 atoms, 72 k-points): 12 s on 16 vCPUs (AMD EPYC).", "r²SCAN+rVV10 single point (20 atoms, 72 k-points): 16 s on 16 vCPUs (AMD EPYC).", "Together these used 7.5 vCPU-minutes."]}}